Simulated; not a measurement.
{"formula": "Li2Nb4O11", "space_group": "C2/c", "property": "infrared spectrum", "method": {"name": "r²SCAN, from the harmonic vibrations at Γ and the Born charges", "program": "dft", "known_error": "In our tests of r²SCAN on 200 measured infrared and Raman lines of 41 crystals, half of the frequencies were within 1.6% and nine in ten within 7%, soft ones worst, but no intensity was compared with a measurement."}, "notes": ["By symmetry, the optical modes are 23Ag + 25Bg, seen in Raman spectra alone; and 25Au + 26Bu, seen in infrared spectra alone.", "Only a few kinds of bond are examined in naming a mode's motion, so it may also stretch others.", "The lines are at their harmonic, transverse frequencies, and a negative one is imaginary. Stability away from Γ wasn't calculated. Intensities are areas, averaged over directions and for a mole of the formula as it's written. A relative one has the largest as 100, and is null where symmetry forbids the line. Brackets give the direction of the field that is absorbed. Only the main shares of the kinetic energy are given.", "The remaining notes are on the crystal's structure and ground state.", "In a wide-gap oxide of Ti, V, Nb, Ta, Mo or W, the gap in r²SCAN is typically 0 to 15% below the measured edge of absorption, by our tests."], "caution": "Some of these results are doubtful; see the notes after them.", "structure": {"cell": {"a": 10.968, "b": 6.156, "c": 12.712, "beta": 106.84}, "sites": [["Li", "8f", 0.1075, 0.2563, 0.5588], ["Nb", "4c", 0.25, 0.25, 0], ["Nb", "4e", 0, 0.617, 0.25], ["Nb", "8f", 0.1755, 0.0749, 0.2486], ["O", "4e", 0, 0.9913, 0.25], ["O", "8f", 0.077, 0.3374, 0.9079], ["O", "8f", 0.1152, 0.3656, 0.2474], ["O", "8f", 0.1576, 0.2532, 0.7206], ["O", "8f", 0.1693, 0.0731, 0.0935], ["O", "8f", 0.2465, 0.0093, 0.4058]], "relaxed_in": "r²SCAN", "starting_structure": "a calculated one from the Materials Project"}, "values": {"infrared_active_lines": 51, "strongest_line_cm-1": null, "as_calculated_for_the_unstable_structure": {"strongest_line_cm-1": null, "its_intensity_km_per_mol": null, "total_intensity_km_per_mol": 35762, "highest_polar_longitudinal_frequency_cm-1": 910, "lines": [{"frequency_cm-1": -104, "symmetry": "Bu (⊥ b)", "relative_intensity": 69, "raman_active": false, "kinetic_energy": "Nb 78%, O 21%"}, {"frequency_cm-1": -56, "symmetry": "Au (∥ b)", "relative_intensity": 24, "raman_active": false, "kinetic_energy": "Nb 87%"}, {"frequency_cm-1": -23, "symmetry": "Bu (⊥ b)", "relative_intensity": 100, "raman_active": false, "kinetic_energy": "Nb 65%, O 33%", "motion": "stretches Nb–O"}, {"frequency_cm-1": 73, "symmetry": "Bg", "relative_intensity": null, "raman_active": true, "kinetic_energy": "Nb 69%, O 24%"}, {"frequency_cm-1": 74, "symmetry": "Ag", "relative_intensity": null, "raman_active": true, "kinetic_energy": "Nb 72%, O 25%"}, {"frequency_cm-1": 124, "symmetry": "Bu (⊥ b)", "relative_intensity": 16, "raman_active": false, "kinetic_energy": "Li 62%, Nb 25%", "motion": "stretches Li–O"}, {"frequency_cm-1": 132, "symmetry": "Au (∥ b)", "relative_intensity": 3, "raman_active": false, "kinetic_energy": "Li 57%, Nb 29%", "motion": "stretches Li–O"}, {"frequency_cm-1": 137, "symmetry": "Bg", "relative_intensity": null, "raman_active": true, "kinetic_energy": "Nb 52%, Li 35%"}, {"frequency_cm-1": 137, "symmetry": "Ag", "relative_intensity": null, "raman_active": true, "kinetic_energy": "Nb 58%, O 28%"}, {"frequency_cm-1": 145, "symmetry": "Bg", "relative_intensity": null, "raman_active": true, "kinetic_energy": "Nb 55%, O 38%"}, {"frequency_cm-1": 145, "symmetry": "Bu (⊥ b)", "relative_intensity": 10, "raman_active": false, "kinetic_energy": "Nb 54%, O 37%"}, {"frequency_cm-1": 147, "symmetry": "Au (∥ b)", "relative_intensity": 11, "raman_active": false, "kinetic_energy": "Nb 66%, O 22%"}, {"frequency_cm-1": 161, "symmetry": "Bu (⊥ b)", "relative_intensity": 14, "raman_active": false, "kinetic_energy": "Nb 42%, Li 32%, O 26%", "motion": "stretches Li–O"}, {"frequency_cm-1": 162, "symmetry": "Au (∥ b)", "relative_intensity": 8, "raman_active": false, "kinetic_energy": "O 59%, Li 27%"}, {"frequency_cm-1": 169, "symmetry": "Au (∥ b)", "relative_intensity": 2, "raman_active": false, "kinetic_energy": "O 67%, Nb 28%"}, {"frequency_cm-1": 171, "symmetry": "Ag", "relative_intensity": null, "raman_active": true, "kinetic_energy": "Li 62%, O 33%", "motion": "stretches Li–O"}, {"frequency_cm-1": 172, "symmetry": "Bg", "relative_intensity": null, "raman_active": true, "kinetic_energy": "O 81%"}, {"frequency_cm-1": 178, "symmetry": "Bu (⊥ b)", "relative_intensity": 5, "raman_active": false, "kinetic_energy": "O 89%"}, {"frequency_cm-1": 186, "symmetry": "Bg", "relative_intensity": null, "raman_active": true, "kinetic_energy": "O 62%, Li 25%"}, {"frequency_cm-1": 197, "symmetry": "Bg", "relative_intensity": null, "raman_active": true, "kinetic_energy": "O 52%, Nb 31%, Li 17%"}, {"frequency_cm-1": 198, "symmetry": "Ag", "relative_intensity": null, "raman_active": true, "kinetic_energy": "O 95%"}, {"frequency_cm-1": 199, "symmetry": "Bu (⊥ b)", "relative_intensity": 0, "raman_active": false, "kinetic_energy": "O 48%, Nb 38%"}, {"frequency_cm-1": 202, "symmetry": "Au (∥ b)", "relative_intensity": 9, "raman_active": false, "kinetic_energy": "Nb 49%, O 34%, Li 17%"}, {"frequency_cm-1": 207, "symmetry": "Ag", "relative_intensity": null, "raman_active": true, "kinetic_energy": "Nb 43%, O 37%, Li 20%"}, {"frequency_cm-1": 210, "symmetry": "Bu (⊥ b)", "relative_intensity": 4, "raman_active": false, "kinetic_energy": "O 76%, Li 18%"}, {"frequency_cm-1": 210, "symmetry": "Au (∥ b)", "relative_intensity": 39, "raman_active": false, "kinetic_energy": "O 42%, Li 36%, Nb 23%"}, {"frequency_cm-1": 214, "symmetry": "Ag", "relative_intensity": null, "raman_active": true, "kinetic_energy": "O 68%, Nb 20%"}, {"frequency_cm-1": 217, "symmetry": "Bg", "relative_intensity": null, "raman_active": true, "kinetic_energy": "O 84%"}, {"frequency_cm-1": 227, "symmetry": "Au (∥ b)", "relative_intensity": 6, "raman_active": false, "kinetic_energy": "O 64%, Nb 33%"}, {"frequency_cm-1": 232, "symmetry": "Bu (⊥ b)", "relative_intensity": 0, "raman_active": false, "kinetic_energy": "O 64%, Li 27%"}, {"frequency_cm-1": 240, "symmetry": "Bg", "relative_intensity": null, "raman_active": true, "kinetic_energy": "Li 72%, O 16%", "motion": "stretches Li–O"}, {"frequency_cm-1": 242, "symmetry": "Ag", "relative_intensity": null, "raman_active": true, "kinetic_energy": "Li 58%, O 31%", "motion": "stretches Li–O"}, {"frequency_cm-1": 246, "symmetry": "Bu (⊥ b)", "relative_intensity": 19, "raman_active": false, "kinetic_energy": "O 66%, Li 22%", "motion": "stretches Li–O"}, {"frequency_cm-1": 248, "symmetry": "Au (∥ b)", "relative_intensity": 2, "raman_active": false, "kinetic_energy": "O 62%, Nb 35%"}, {"frequency_cm-1": 251, "symmetry": "Ag", "relative_intensity": null, "raman_active": true, "kinetic_energy": "Nb 54%, O 31%"}, {"frequency_cm-1": 251, "symmetry": "Au (∥ b)", "relative_intensity": 3, "raman_active": false, "kinetic_energy": "O 63%, Li 20%, Nb 16%", "motion": "stretches Li–O"}, {"frequency_cm-1": 277, "symmetry": "Au (∥ b)", "relative_intensity": 2, "raman_active": false, "kinetic_energy": "Nb 56%, O 32%"}, {"frequency_cm-1": 279, "symmetry": "Bg", "relative_intensity": null, "raman_active": true, "kinetic_energy": "O 60%, Nb 31%"}, {"frequency_cm-1": 286, "symmetry": "Bu (⊥ b)", "relative_intensity": 16, "raman_active": false, "kinetic_energy": "O 45%, Nb 38%, Li 17%"}, {"frequency_cm-1": 290, "symmetry": "Bg", "relative_intensity": null, "raman_active": true, "kinetic_energy": "Nb 46%, O 44%"}, {"frequency_cm-1": 290, "symmetry": "Au (∥ b)", "relative_intensity": 0, "raman_active": false, "kinetic_energy": "O 64%, Nb 21%"}, {"frequency_cm-1": 295, "symmetry": "Ag", "relative_intensity": null, "raman_active": true, "kinetic_energy": "O 63%, Nb 33%"}, {"frequency_cm-1": 313, "symmetry": "Ag", "relative_intensity": null, "raman_active": true, "kinetic_energy": "O 88%"}, {"frequency_cm-1": 313, "symmetry": "Bu (⊥ b)", "relative_intensity": 21, "raman_active": false, "kinetic_energy": "O 81%"}, {"frequency_cm-1": 317, "symmetry": "Au (∥ b)", "relative_intensity": 9, "raman_active": false, "kinetic_energy": "O 85%"}, {"frequency_cm-1": 318, "symmetry": "Bg", "relative_intensity": null, "raman_active": true, "kinetic_energy": "O 85%"}, {"frequency_cm-1": 321, "symmetry": "Bu (⊥ b)", "relative_intensity": 36, "raman_active": false, "kinetic_energy": "O 74%, Nb 24%"}, {"frequency_cm-1": 330, "symmetry": "Bg", "relative_intensity": null, "raman_active": true, "kinetic_energy": "O 75%, Nb 24%"}, {"frequency_cm-1": 340, "symmetry": "Ag", "relative_intensity": null, "raman_active": true, "kinetic_energy": "O 91%"}, {"frequency_cm-1": 341, "symmetry": "Bu (⊥ b)", "relative_intensity": 1, "raman_active": false, "kinetic_energy": "O 70%, Nb 29%"}, {"frequency_cm-1": 355, "symmetry": "Bu (⊥ b)", "relative_intensity": 2, "raman_active": false, "kinetic_energy": "Nb 52%, O 48%"}, {"frequency_cm-1": 359, "symmetry": "Au (∥ b)", "relative_intensity": 8, "raman_active": false, "kinetic_energy": "O 49%, Nb 48%"}, {"frequency_cm-1": 360, "symmetry": "Bg", "relative_intensity": null, "raman_active": true, "kinetic_energy": "O 53%, Nb 46%"}, {"frequency_cm-1": 363, "symmetry": "Ag", "relative_intensity": null, "raman_active": true, "kinetic_energy": "O 53%, Nb 44%"}, {"frequency_cm-1": 379, "symmetry": "Ag", "relative_intensity": null, "raman_active": true, "kinetic_energy": "Li 75%, O 21%", "motion": "stretches Li–O"}, {"frequency_cm-1": 380, "symmetry": "Au (∥ b)", "relative_intensity": 0, "raman_active": false, "kinetic_energy": "O 70%, Nb 25%", "motion": "stretches Nb–O"}, {"frequency_cm-1": 382, "symmetry": "Bu (⊥ b)", "relative_intensity": 7, "raman_active": false, "kinetic_energy": "O 57%, Nb 33%", "motion": "stretches Nb–O"}, {"frequency_cm-1": 386, "symmetry": "Bu (⊥ b)", "relative_intensity": 50, "raman_active": false, "kinetic_energy": "O 37%, Li 33%, Nb 30%"}, {"frequency_cm-1": 390, "symmetry": "Bg", "relative_intensity": null, "raman_active": true, "kinetic_energy": "O 48%, Li 39%"}, {"frequency_cm-1": 393, "symmetry": "Au (∥ b)", "relative_intensity": 0, "raman_active": false, "kinetic_energy": "Li 61%, O 29%", "motion": "stretches Li–O"}, {"frequency_cm-1": 400, "symmetry": "Bu (⊥ b)", "relative_intensity": 26, "raman_active": false, "kinetic_energy": "O 66%, Nb 28%", "motion": "stretches Nb–O"}, {"frequency_cm-1": 405, "symmetry": "Bg", "relative_intensity": null, "raman_active": true, "kinetic_energy": "O 56%, Li 30%"}, {"frequency_cm-1": 408, "symmetry": "Au (∥ b)", "relative_intensity": 23, "raman_active": false, "kinetic_energy": "O 64%, Nb 30%", "motion": "stretches Nb–O"}, {"frequency_cm-1": 414, "symmetry": "Ag", "relative_intensity": null, "raman_active": true, "kinetic_energy": "O 91%"}, {"frequency_cm-1": 422, "symmetry": "Bg", "relative_intensity": null, "raman_active": true, "kinetic_energy": "O 87%"}, {"frequency_cm-1": 426, "symmetry": "Ag", "relative_intensity": null, "raman_active": true, "kinetic_energy": "O 71%, Nb 20%"}, {"frequency_cm-1": 426, "symmetry": "Bg", "relative_intensity": null, "raman_active": true, "kinetic_energy": "O 70%, Nb 20%"}, {"frequency_cm-1": 435, "symmetry": "Bu (⊥ b)", "relative_intensity": 8, "raman_active": false, "kinetic_energy": "O 55%, Li 29%, Nb 17%", "motion": "stretches Li–O"}, {"frequency_cm-1": 449, "symmetry": "Bu (⊥ b)", "relative_intensity": 25, "raman_active": false, "kinetic_energy": "O 94%", "motion": "stretches Nb–O"}, {"frequency_cm-1": 452, "symmetry": "Bg", "relative_intensity": null, "raman_active": true, "kinetic_energy": "O 95%", "motion": "stretches Nb–O"}, {"frequency_cm-1": 475, "symmetry": "Ag", "relative_intensity": null, "raman_active": true, "kinetic_energy": "O 95%", "motion": "stretches Nb–O"}, {"frequency_cm-1": 480, "symmetry": "Au (∥ b)", "relative_intensity": 15, "raman_active": false, "kinetic_energy": "O 95%", "motion": "stretches Nb–O"}, {"frequency_cm-1": 485, "symmetry": "Au (∥ b)", "relative_intensity": 5, "raman_active": false, "kinetic_energy": "O 95%"}, {"frequency_cm-1": 490, "symmetry": "Bg", "relative_intensity": null, "raman_active": true, "kinetic_energy": "O 98%", "motion": "stretches Nb–O"}, {"frequency_cm-1": 494, "symmetry": "Ag", "relative_intensity": null, "raman_active": true, "kinetic_energy": "O 94%"}, {"frequency_cm-1": 500, "symmetry": "Au (∥ b)", "relative_intensity": 7, "raman_active": false, "kinetic_energy": "O 92%"}, {"frequency_cm-1": 511, "symmetry": "Bu (⊥ b)", "relative_intensity": 10, "raman_active": false, "kinetic_energy": "O 71%, Nb 27%", "motion": "stretches Nb–O"}, {"frequency_cm-1": 512, "symmetry": "Ag", "relative_intensity": null, "raman_active": true, "kinetic_energy": "O 96%", "motion": "stretches Nb–O"}, {"frequency_cm-1": 517, "symmetry": "Au (∥ b)", "relative_intensity": 17, "raman_active": false, "kinetic_energy": "O 76%, Nb 22%", "motion": "stretches Nb–O"}, {"frequency_cm-1": 520, "symmetry": "Bu (⊥ b)", "relative_intensity": 13, "raman_active": false, "kinetic_energy": "O 75%, Nb 22%", "motion": "stretches Nb–O"}, {"frequency_cm-1": 521, "symmetry": "Ag", "relative_intensity": null, "raman_active": true, "kinetic_energy": "O 93%"}, {"frequency_cm-1": 530, "symmetry": "Bg", "relative_intensity": null, "raman_active": true, "kinetic_energy": "O 77%, Nb 21%"}, {"frequency_cm-1": 576, "symmetry": "Au (∥ b)", "relative_intensity": 18, "raman_active": false, "kinetic_energy": "O 97%", "motion": "stretches Nb–O"}, {"frequency_cm-1": 578, "symmetry": "Bu (⊥ b)", "relative_intensity": 3, "raman_active": false, "kinetic_energy": "O 98%", "motion": "stretches Nb–O"}, {"frequency_cm-1": 580, "symmetry": "Bg", "relative_intensity": null, "raman_active": true, "kinetic_energy": "O 98%", "motion": "stretches Nb–O"}, {"frequency_cm-1": 583, "symmetry": "Ag", "relative_intensity": null, "raman_active": true, "kinetic_energy": "O 98%", "motion": "stretches Nb–O"}, {"frequency_cm-1": 585, "symmetry": "Bu (⊥ b)", "relative_intensity": 13, "raman_active": false, "kinetic_energy": "O 95%", "motion": "stretches Nb–O"}, {"frequency_cm-1": 595, "symmetry": "Bg", "relative_intensity": null, "raman_active": true, "kinetic_energy": "O 96%", "motion": "stretches Nb–O"}, {"frequency_cm-1": 646, "symmetry": "Bu (⊥ b)", "relative_intensity": 3, "raman_active": false, "kinetic_energy": "O 99%", "motion": "stretches Nb–O"}, {"frequency_cm-1": 648, "symmetry": "Au (∥ b)", "relative_intensity": 0, "raman_active": false, "kinetic_energy": "O 99%", "motion": "stretches Nb–O"}, {"frequency_cm-1": 650, "symmetry": "Bg", "relative_intensity": null, "raman_active": true, "kinetic_energy": "O 99%", "motion": "stretches Nb–O"}, {"frequency_cm-1": 652, "symmetry": "Ag", "relative_intensity": null, "raman_active": true, "kinetic_energy": "O 99%", "motion": "stretches Nb–O"}, {"frequency_cm-1": 816, "symmetry": "Au (∥ b)", "relative_intensity": 0, "raman_active": false, "kinetic_energy": "O 89%", "motion": "stretches Nb–O"}, {"frequency_cm-1": 852, "symmetry": "Ag", "relative_intensity": null, "raman_active": true, "kinetic_energy": "O 99%", "motion": "stretches Nb–O"}, {"frequency_cm-1": 861, "symmetry": "Bg", "relative_intensity": null, "raman_active": true, "kinetic_energy": "O 99%", "motion": "stretches Nb–O"}, {"frequency_cm-1": 862, "symmetry": "Bu (⊥ b)", "relative_intensity": 4, "raman_active": false, "kinetic_energy": "O 99%", "motion": "stretches Nb–O"}, {"frequency_cm-1": 862, "symmetry": "Ag", "relative_intensity": null, "raman_active": true, "kinetic_energy": "O 100%", "motion": "stretches Nb–O"}, {"frequency_cm-1": 863, "symmetry": "Bg", "relative_intensity": null, "raman_active": true, "kinetic_energy": "O 91%", "motion": "stretches Nb–O"}, {"frequency_cm-1": 863, "symmetry": "Au (∥ b)", "relative_intensity": 10, "raman_active": false, "kinetic_energy": "O 99%", "motion": "stretches Nb–O"}]}}, "ground_state": {"method": "r²SCAN", "program": "dft", "energy_above_hull_meV_per_atom": 47, "magnetic_order": "none"}, "notes_on_the_results": {"notes": ["The mode at 23i cm⁻¹ would give the strongest line if its frequency were real. No line or strength counts as a value, since the structure is unstable.", "The Born charges, as means over directions and each element's atoms, are 1.16 for Li, 7.68 for Nb and −3.00 for O. A line's dipole needn't follow from the mean Born charges, since their principal values run from 6.01 to 11.15 for Nb and from −6.36 to −0.93 for O.", "An imaginary frequency means that in r²SCAN the crystal would distort along that vibration. Moving the atoms along the vibration at 104i cm⁻¹ would lower the space group to Cc."]}, "run_times": {"this_property": ["r²SCAN DFPT Γ-point phonons, permittivity and Born charges with their ground state (34 atoms, 30 k-points, further k-points of its own for the field's response): 2.8 min on 16 vCPUs (Intel Xeon)."]}}